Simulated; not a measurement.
{"formula": "V2Te3", "space_group": "P2_1/m", "property": "magnetic ordering temperature, exchange couplings and magnons", "method": {"name": "r²SCAN linear response, with a classical Monte Carlo", "program": "The DFT code and UppASD 6.0.2"}, "notes": ["These values belong to the calculated collinear order, which may well not be the real one, and another order would have others.", "The spins are turned slightly, with all the electrons free to relax, and the energy is mapped on E = −Σ J e·e over pairs of unit vectors, so a positive J favours parallel spins.", "The response is on a k-mesh of 378 points, with 112 empty bands and a smearing of 0.1 eV.", "The Curie–Weiss temperature is much rougher than an ordering temperature, and can have the wrong sign where couplings compete.", "A coupling's neighbours are the number of such pairs that an atom of its first site has, on average.", "An element's sites are numbered as they come in the structure.", "The values leave out spin–orbit coupling.", "The remaining notes are on the crystal's structure and ground state.", "r²SCAN can give a metal moments that are too large, or that the real one lacks, and can choose the wrong order.", "r²SCAN's large moments on V made several metals' volumes over 5% too large in our tests."], "structure": {"cell": {"a": 6.883, "b": 3.961, "c": 9.502, "beta": 104.17}, "sites": [["V", "2e", 0.1137, 0.25, 0.1456], ["V", "2e", 0.2923, 0.25, 0.5012], ["Te", "2e", 0.5238, 0.25, 0.3151], ["Te", "2e", 0.7402, 0.25, 0.9975], ["Te", "2e", 0.9678, 0.25, 0.6551]], "relaxed_in": "r²SCAN", "starting_structure": "a calculated one from the Alexandria database"}, "values": {"curie_temperature_K": 352, "mean_field_temperature_K": 697, "curie_weiss_temperature_K": 484, "model_keeps_the_order": true, "magnon_bandwidth_meV": 295, "mean_spins_with_what_they_induce_μB": {"V1": 2.01, "V2": 2.02}, "chief_couplings": [{"pair": "V1–V2", "distance_Å": 3.3, "neighbours": 1, "spins": "opposed", "J_meV": -24.9}, {"pair": "V1–V1", "distance_Å": 3.45, "neighbours": 2, "spins": "parallel", "J_meV": 66.9}, {"pair": "V1–V1", "distance_Å": 3.96, "neighbours": 2, "spins": "parallel", "J_meV": 17.5}, {"pair": "V2–V2", "distance_Å": 3.48, "neighbours": 2, "spins": "parallel", "J_meV": 43.3}, {"pair": "V2–V2", "distance_Å": 3.96, "neighbours": 2, "spins": "parallel", "J_meV": 5.7}, {"pair": "V2–V2", "distance_Å": 4.48, "neighbours": 2, "spins": "parallel", "J_meV": 7.8}]}, "ground_state": {"method": "r²SCAN", "program": "dft", "energy_above_hull_meV_per_atom": 28, "magnetic_order": "ferrimagnetic", "kind_of_order_is_decided_in_this_method": false}, "notes_on_the_results": {"notes": ["In this calculation it is a metal. The moment on Te2 (0.12 μB) counts as induced, and not as a spin.", "All of one atom's couplings add up to: V1 +194, V2 +142 meV. In such a sum each counts as positive where it favours this order. The model fades them out between 7 and 14 Å, and each sum is of the faded ones, though the chief couplings are given whole. In the model, parallel spins lie 21 meV per spin above this order, with the structure held.", "In the model this order is stable against every small turn, so no spiral, canting or other order lies lower.", "The magnons are from linear spin-wave theory without anisotropy, and long waves travel at 19 km/s in the fastest direction and 11 in the slowest. The higher magnons would be broadened by the electrons' spin flips.", "The remaining notes are on the crystal's structure and ground state.", "Another structure of this formula, one built by analogy in space group P-1, lies 24 meV per atom below the crystal.", "Its opposed V moments are equal, as in an antiferromagnet, and it counts as ferrimagnetic only because no symmetry relates their sites."]}, "run_times": {"this_property": ["r²SCAN single point (10 atoms, 60 k-points, spin-polarised, light settings): 11 s on 4 vCPUs (AMD EPYC).", "r²SCAN single point with exchange couplings (10 atoms, 378 k-points, spin-polarised): 46 min on 16 vCPUs (AMD EPYC).", "UppASD, classical Heisenberg Monte Carlo temperature scan with the model's ground state and spin waves (4 spins and 372 couplings per cell, supercells of some thousands of spins): 30 s on 16 vCPUs (AMD EPYC).", "Together these used 12 vCPU-hours."]}}